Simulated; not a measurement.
{"formula": "CsGeBr3", "space_group": "R3m", "property": "the gap and the moments in a hybrid functional", "method": {"name": "a hybrid functional, starting from the crystal as relaxed in r²SCAN+rVV10", "program": "dft", "settings": {"hybrid": "r2SCAN0"}, "run_in": "r²SCAN0", "as_run": ["The DFT code calculated the crystal as relaxed in r²SCAN+rVV10, with no atom moved, in r²SCAN0, which has 25% exact exchange at every range, with the rest of exchange and correlation from r²SCAN."], "in_general": "Bands and any moments are made self-consistent in the hybrid from the ground state's magnetic order, with atoms held and without spin–orbit coupling. The less a crystal screens, the more exact exchange it needs. In our tests against 125 nonmagnetic solids' measured gaps, HSE06 was mostly nearer where PBE0 gave under 5 eV, which averaged 0.5 too wide. PBE0 was nearer above. Beyond 6.5 eV both fell short. The DFT code gives the levels and the moments, and our own scripts find the band edges among them."}, "notes": ["The DFT code calculated the crystal as relaxed in r²SCAN+rVV10, with no atom moved, in r²SCAN0, which has 25% exact exchange at every range, with the rest of exchange and correlation from r²SCAN."], "values": {"band_gap_by_r²SCAN0_in_eV": 2.3}, "structure": {"cell": {"a": 7.827, "c": 9.849}, "sites": [["Cs", "3a", 0, 0, 0], ["Ge", "3a", 0, 0, 0.4767], ["Br", "9b", 0.1606, 0.8394, 0.3423]], "relaxed_in": "r²SCAN+rVV10", "starting_structure": "a calculated one from the Materials Project"}, "notes_on_the_results": {"notes": ["Band gap (r²SCAN0): 2.30 eV, direct, at the zone-boundary point k = (0, 0, 1.5). r²SCAN+rVV10's own gap is 1.20 eV, and direct. Here k is in the reciprocal axes of the conventional cell."]}, "run_times": {"this_calculation": ["r²SCAN0 single point with band energies (5 atoms, 108 k-points, bands at 1 k-point): 16 s on 16 vCPUs (AMD EPYC)."]}}